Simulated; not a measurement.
{"material": "amorphous Si₃N₄ on monolayer WS₂", "family": "amorphous insulators on monolayer channels", "design": {"channel": "WS2", "host": "Si", "guest": "Si", "share": 0.3, "nitrogen": 1}, "what": "one periodic stack of amorphous Si₃N₄ and monolayer WS₂, with two interfaces", "formula": "W12H8N88S24Si64", "method": "A stack is periodic, with one perfect trigonal prismatic sheet of 12 formula units between the two faces of a film of the insulator. The film was melted and quenched alone by the learned potential PET-MAD, with every mass set to 25 u, and four hydrogens on each face, which extra anions balance (two H₂O in an oxide). Restraints kept it within 21 Å, the anions apart, and each hydrogen on an anion near its face. That potential, with D3's dispersion, laid the sheet on the film and set the stack's height. Then r²SCAN+rVV10 relaxed its atoms for up to about eight steps at Γ, and r²SCAN at one other k-point lined up the sheet and the film's middle by the potentials at their atoms. The insulator's edges are medians over 4 cells of the glass alone, which PET-MAD quenched and r²SCAN relaxed. They are from PBE0 with 1/ε∞ of exact exchange, in one snapshot of PET-MAD's zero-point and 300 K vibrations. The sheet is cut from the 2H crystal, as r²SCAN+rVV10 relaxes that. Its edges are the free sheet's in HSE06, each moved as spin–orbit coupling moves r²SCAN's. The code is our DFT code, but for the crystal, the spin–orbit shifts and the glass's ε∞, which are VASP's.", "check_against_measurements": {"summary": "This method failed its check, against 20 barriers for holes by photoemission on MoS₂ and WS₂ of one or more layers. A change of insulator was 1.31 eV off (root mean square), where 0.5 was allowed and predicting no change gives 1.28. The values were 1.0 eV off, and the worst, one each of TiO₂ and ZnO, 2.5 eV. Three changes of channel on silica were 0.95 eV off, against 0.57. Six conduction edges by internal photoemission were from 0.4 eV too low to 1.4 eV too high. These figures are from before hydrogen was tethered to the anions in the melt. The channel's gap, which the barrier for electrons subtracts, is unchecked, as are the density, the permittivity and the bonds.", "properties": {}}, "caveats": ["The barriers rest on the dipoles of the film's faces, which the potential and the assumed amount of hydrogen set, and the standard errors leave that out. The potential feels no long-range field, and nothing keeps a film unpolarised. So a stack's barriers are for the film's middle, between faces whose own can differ by 2 eV. An insulator that is grown on a sheet may meet it quite differently, and its screening of the sheet's gap isn't included.", "A stack has a gap if r²SCAN gives it over 0.3 eV at its one k-point. The others are averaged in, and the mean is unsound if they are the majority.", "By our own rule, a cell is partly crystallised if its cations' strongest Bragg peak is over half a perfect crystal's. Glassy ones have 0.15 to 0.4 of it, and some lie between.", "The hybrid's gaps of these glasses can miss those of real films by about 2 eV either way. Silica's is 9.9 eV against a measured 8.9 (Afanas'ev and Stesmans, 2000).", "The quick quench leaves defects in some films, such as molecules of water, or silicon with under four anions."], "this_stack": {"electron_barrier_ev": 1.708, "hole_barrier_ev": 0.857, "r2scan_gap_at_one_k_point_ev": 0.01}, "mean_of_all_stacks": {"electron_barrier_ev": 1.307, "hole_barrier_ev": 1.258, "percent_with_a_gap": 62.5}, "partly_crystallised": false, "strongest_bragg_peak_of_the_cations": 0.205, "closest_pair_across_without_hydrogen": {"atoms": "S–Si", "angstrom": 2.67}, "hydrogens_on_no_anion": 0, "oxygens_with_two_or_more_hydrogens": 0, "silicons_with_under_four_anions": 9, "quench_ps": 13.8, "structure_from_learned_potential": {"lattice_angstrom": [[10.97, 0.0, 0.0], [-5.485, 9.5, 0.0], [0.0, 0.0, 26.31]], "sites_fractional": [["W", 0.1675, 0.6648, 0.059], ["S", 0.8345, 0.3315, 0.9999], ["S", 0.8348, 0.3303, 0.1192], ["W", 0.3343, 0.9984, 0.0588], ["S", 0.0001, 0.6638, 0.9999], ["S", 0.0022, 0.666, 0.1191], ["W", 0.1682, 0.1645, 0.0587], ["S", 0.834, 0.8301, 0.9995], ["S", 0.8349, 0.8319, 0.1188], ["W", 0.3346, 0.498, 0.0588], ["S", 0.0019, 0.1649, 0.9996], ["S", 1.0, 0.1648, 0.1173], ["W", 0.5008, 0.8311, 0.059], ["S", 0.1679, 0.4985, 0.9994], ["S", 0.1683, 0.4985, 0.1183], ["W", 0.502, 0.3311, 0.0598], ["S", 0.1676, 0.9977, 0.9992], ["S", 0.1679, 0.9988, 0.1182], ["W", 0.6688, 0.6641, 0.0595], ["S", 0.3365, 0.3319, 0.9997], ["S", 0.3343, 0.3317, 0.1185], ["W", 0.834, 0.9969, 0.0589], ["S", 0.5022, 0.665, 0.9997], ["S", 0.5008, 0.6636, 0.1178], ["W", 0.668, 0.1643, 0.0594], ["S", 0.3342, 0.8312, 0.9993], ["S", 0.334, 0.8323, 0.118], ["W", 0.8356, 0.4976, 0.0602], ["S", 0.5021, 0.1655, 0.9998], ["S", 0.5008, 0.1636, 0.1188], ["W", 0.0011, 0.8314, 0.0591], ["S", 0.6704, 0.4966, 0.0015], ["S", 0.6686, 0.498, 0.1196], ["W", 0.0011, 0.3317, 0.0588], ["S", 0.6675, 0.9977, 0.9998], ["S", 0.6673, 0.9971, 0.1186], ["N", 0.3236, 0.7375, 0.6707], ["Si", 0.4009, 0.2529, 0.6321], ["Si", 0.7986, 0.8254, 0.6672], ["N", 0.787, 0.4797, 0.2654], ["Si", 0.2556, 0.9107, 0.294], ["Si", 0.5059, 0.3449, 0.3486], ["N", 0.4699, 0.3124, 0.4149], ["N", 0.4653, 0.0691, 0.4848], ["N", 0.394, 0.7395, 0.438], ["N", 0.5635, 0.3247, 0.8475], ["N", 0.5996, 0.5144, 0.3235], ["N", 0.4145, 0.5867, 0.7236], ["Si", 0.9138, 0.9797, 0.7386], ["Si", 0.7569, 0.3541, 0.3054], ["Si", 0.6004, 0.2082, 0.8168], ["Si", 0.6742, 0.3348, 0.5697], ["N", 0.7621, 0.2689, 0.4623], ["N", 0.8665, 0.1021, 0.8874], ["Si", 0.4806, 0.2769, 0.7216], ["Si", 0.2076, 0.9986, 0.7017], ["N", 0.497, 0.8852, 0.7519], ["N", 0.8642, 0.1122, 0.3979], ["Si", 0.5503, 0.628, 0.3462], ["N", 0.2992, 0.958, 0.7461], ["N", 0.381, 0.9419, 0.5822], ["Si", 0.4627, 0.6083, 0.2377], ["N", 0.1025, 0.527, 0.2939], ["Si", 0.2841, 0.9787, 0.8124], ["Si", 0.2203, 0.6942, 0.4493], ["N", 0.2548, 0.1411, 0.8223], ["Si", 0.2209, 0.3715, 0.5981], ["N", 0.6501, 0.6667, 0.6576], ["N", 0.7598, 0.5232, 0.7161], ["Si", 0.2694, 0.8209, 0.6273], ["N", 0.4578, 0.7593, 0.2238], ["N", 0.8931, 0.7109, 0.3743], ["N", 0.6202, 0.577, 0.9021], ["Si", 0.3078, 0.9655, 0.5256], ["N", 0.3757, 0.5382, 0.6131], ["N", 0.0427, 0.3248, 0.437], ["Si", 0.717, 0.5811, 0.2714], ["Si", 0.939, 0.5892, 0.3961], ["N", 0.2604, 0.2424, 0.6047], ["N", 0.5641, 0.1945, 0.7511], ["N", 0.4258, 0.3498, 0.7621], ["Si", 0.9753, 0.3787, 0.6647], ["Si", 0.3599, 0.459, 0.7703], ["Si", 0.5313, 0.0816, 0.6038], ["N", 0.5824, 0.764, 0.3053], ["Si", 0.487, 0.2428, 0.4742], ["N", 0.2558, 0.9959, 0.2407], ["Si", 0.3667, 0.7176, 0.7317], ["N", 0.8427, 0.229, 0.6475], ["Si", 0.7369, 0.0843, 0.2706], ["N", 0.9768, 0.6508, 0.7665], ["Si", 0.2309, 0.1142, 0.3522], ["Si", 0.9244, 0.5338, 0.716], ["N", 0.8348, 0.5667, 0.4482], ["N", 0.217, 0.811, 0.4926], ["N", 0.2092, 0.6737, 0.5884], ["N", 0.8364, 0.2553, 0.2857], ["N", 0.3294, 0.0311, 0.345], ["N", 0.8309, 0.4881, 0.8896], ["N", 0.5555, 0.0114, 0.386], ["Si", 0.4796, 0.8351, 0.2831], ["N", 0.4997, 0.4046, 0.6691], ["N", 0.1477, 0.3054, 0.5379], ["Si", 0.885, 0.4065, 0.8536], ["N", 0.7894, 0.9844, 0.2446], ["Si", 0.7368, 0.0796, 0.67], ["Si", 0.4755, 0.5587, 0.6659], ["N", 0.4101, 0.4754, 0.8341], ["N", 0.0956, 0.1451, 0.2245], ["Si", 0.6798, 0.5266, 0.6613], ["N", 0.0048, 0.7138, 0.5652], ["N", 0.6308, 0.6422, 0.2275], ["N", 0.4664, 0.0394, 0.8352], ["N", 0.3257, 0.7997, 0.3085], ["N", 0.6715, 0.1575, 0.5626], ["N", 0.7882, 0.9705, 0.6932], ["N", 0.9412, 0.0872, 0.7909], ["Si", 0.1157, 0.678, 0.8069], ["N", 0.1749, 0.1674, 0.4071], ["N", 0.3355, 0.2767, 0.3243], ["N", 0.9164, 0.8764, 0.6219], ["Si", 0.9021, 0.5557, 0.5951], ["N", 0.5616, 0.0356, 0.6649], ["N", 0.0973, 0.3002, 0.3347], ["N", 0.7156, 0.6136, 0.8163], ["Si", 0.2577, 0.5926, 0.6307], ["N", 0.2256, 0.6326, 0.7704], ["N", 0.0751, 0.0058, 0.3182], ["N", 0.9744, 0.4083, 0.7302], ["Si", 0.9719, 0.8175, 0.3225], ["Si", 0.8198, 0.6585, 0.7637], ["N", 0.3218, 0.47, 0.2578], ["N", 0.361, 0.146, 0.6828], ["Si", 0.5856, 0.9064, 0.8075], ["N", 0.5634, 0.7683, 0.8361], ["Si", 0.7836, 0.7039, 0.4247], ["N", 0.1368, 0.557, 0.4934], ["Si", 0.9932, 0.3675, 0.3174], ["Si", 0.1303, 0.1653, 0.7825], ["N", 0.1726, 0.0023, 0.5498], ["N", 0.1775, 0.8265, 0.8393], ["Si", 0.8736, 0.2756, 0.4175], ["N", 0.6019, 0.6544, 0.41], ["Si", 0.1538, 0.4101, 0.4865], ["Si", 0.5731, 0.6263, 0.846], ["N", 0.7279, 0.4875, 0.6072], ["N", 0.5946, 0.2589, 0.332], ["N", 0.5136, 0.2267, 0.5993], ["Si", 0.1478, 0.0505, 0.2565], ["Si", 0.1628, 0.6759, 0.3288], ["Si", 0.6523, 0.1219, 0.5006], ["N", 0.7724, 0.241, 0.8293], ["N", 0.1322, 0.4177, 0.6398], ["N", 0.3167, 0.4532, 0.4579], ["N", 0.3325, 0.2272, 0.4957], ["N", 0.8657, 0.4368, 0.5467], ["N", 0.1783, 0.3447, 0.7733], ["N", 0.5656, 0.019, 0.2848], ["N", 0.8436, 0.8039, 0.7321], ["N", 0.6207, 0.3632, 0.5102], ["Si", 0.4092, 0.3123, 0.8263], ["Si", 0.1025, 0.4514, 0.7751], ["Si", 0.5079, 0.9203, 0.4366], ["Si", 0.7894, 0.4305, 0.4894], ["N", 0.0915, 0.7719, 0.307], ["N", 0.6562, 0.9766, 0.4754], ["N", 0.0971, 0.0544, 0.7294], ["N", 0.1616, 0.8829, 0.6499], ["N", 0.8368, 0.7637, 0.2812], ["N", 0.3727, 0.5407, 0.36], ["Si", 0.6966, 0.4994, 0.8673], ["N", 0.8451, 0.8662, 0.4478], ["Si", 0.789, 0.9751, 0.4403], ["Si", 0.4219, 0.5984, 0.4224], ["N", 0.0473, 0.4928, 0.8315], ["Si", 0.2803, 0.4008, 0.3164], ["N", 0.8886, 0.4024, 0.3659], ["Si", 0.2144, 0.1772, 0.5436], ["Si", 0.8129, 0.1008, 0.8266], ["Si", 0.7242, 0.8142, 0.2592], ["Si", 0.0518, 0.8739, 0.5966], ["N", 0.9659, 0.5316, 0.6526], ["Si", 0.3178, 0.3003, 0.4409], ["Si", 0.0512, 0.2118, 0.3925], ["Si", 0.4754, 0.0204, 0.7249], ["Si", 0.5077, 0.0789, 0.3403], ["Si", 0.1241, 0.673, 0.5358], ["N", 0.121, 0.6527, 0.3943], ["H", 0.1494, 0.208, 0.1953], ["H", 0.9925, 0.1181, 0.2277], ["H", 0.1695, 0.5322, 0.266], ["H", 0.3919, 0.7635, 0.1979], ["H", 0.9143, 0.0465, 0.8962], ["H", 0.5423, 0.5223, 0.9273], ["H", 0.4606, 0.0222, 0.8734], ["H", 0.8098, 0.1057, 0.9169]]}, "structure_after_r2scan": {"lattice_angstrom": [[10.97, 0.0, 0.0], [-5.485, 9.5, 0.0], [0.0, 0.0, 26.31]], "sites_fractional": [["W", 0.1215, 0.6018, 0.0645], ["S", 0.7886, 0.2696, 0.0044], ["S", 0.7886, 0.2681, 0.1239], ["W", 0.2886, 0.9362, 0.0641], ["S", 0.9557, 0.6022, 0.0047], ["S", 0.9556, 0.6028, 0.1244], ["W", 0.1222, 0.1017, 0.0638], ["S", 0.7879, 0.7674, 0.0048], ["S", 0.7911, 0.7709, 0.124], ["W", 0.2871, 0.4341, 0.0649], ["S", 0.9553, 0.1013, 0.0045], ["S", 0.9539, 0.1011, 0.1227], ["W", 0.455, 0.7696, 0.0652], ["S", 0.1225, 0.4358, 0.0045], ["S", 0.1201, 0.4343, 0.1243], ["W", 0.4566, 0.2689, 0.0644], ["S", 0.122, 0.9351, 0.0041], ["S", 0.1218, 0.9359, 0.1236], ["W", 0.6232, 0.6021, 0.0655], ["S", 0.2898, 0.2698, 0.0045], ["S", 0.2894, 0.2676, 0.1234], ["W", 0.7877, 0.9345, 0.0639], ["S", 0.455, 0.6021, 0.0065], ["S", 0.4535, 0.5998, 0.1252], ["W", 0.622, 0.1021, 0.0639], ["S", 0.2888, 0.7686, 0.0049], ["S", 0.2866, 0.7698, 0.1239], ["W", 0.7895, 0.436, 0.0647], ["S", 0.4554, 0.1025, 0.0042], ["S", 0.456, 0.102, 0.1239], ["W", 0.9557, 0.769, 0.0641], ["S", 0.6233, 0.436, 0.0055], ["S", 0.6229, 0.4347, 0.1248], ["W", 0.9551, 0.2688, 0.0638], ["S", 0.6203, 0.9339, 0.0044], ["S", 0.6234, 0.9375, 0.1238], ["N", 0.3307, 0.7484, 0.6696], ["Si", 0.4108, 0.2655, 0.6313], ["Si", 0.8064, 0.8375, 0.666], ["N", 0.796, 0.4901, 0.263], ["Si", 0.2689, 0.9251, 0.292], ["Si", 0.519, 0.3591, 0.347], ["N", 0.4813, 0.3231, 0.4132], ["N", 0.478, 0.0776, 0.4824], ["N", 0.4049, 0.7542, 0.4369], ["N", 0.573, 0.3386, 0.847], ["N", 0.6125, 0.5286, 0.3223], ["N", 0.4235, 0.6007, 0.7229], ["Si", 0.9243, 0.9969, 0.7366], ["Si", 0.7695, 0.3674, 0.3041], ["Si", 0.6112, 0.2236, 0.8157], ["Si", 0.6849, 0.3484, 0.5691], ["N", 0.7752, 0.2812, 0.4613], ["N", 0.8867, 0.1303, 0.8859], ["Si", 0.4887, 0.291, 0.721], ["Si", 0.2162, 0.0117, 0.7007], ["N", 0.5068, 0.901, 0.751], ["N", 0.8759, 0.1243, 0.3954], ["Si", 0.565, 0.6448, 0.3445], ["N", 0.3062, 0.971, 0.7459], ["N", 0.3891, 0.955, 0.5805], ["Si", 0.4668, 0.6107, 0.2265], ["N", 0.1121, 0.5404, 0.2912], ["Si", 0.2924, 0.9947, 0.8119], ["Si", 0.2308, 0.7065, 0.4474], ["N", 0.2647, 0.1542, 0.8217], ["Si", 0.2295, 0.3826, 0.5967], ["N", 0.6576, 0.6805, 0.6561], ["N", 0.7706, 0.5416, 0.7153], ["Si", 0.2785, 0.8343, 0.626], ["N", 0.4678, 0.7679, 0.2239], ["N", 0.905, 0.7231, 0.3728], ["N", 0.6299, 0.5928, 0.902], ["Si", 0.3165, 0.9773, 0.5238], ["N", 0.3822, 0.5482, 0.6126], ["N", 0.0534, 0.3367, 0.4355], ["Si", 0.728, 0.5937, 0.2697], ["Si", 0.9499, 0.6, 0.394], ["N", 0.2701, 0.2541, 0.6035], ["N", 0.5718, 0.2085, 0.7503], ["N", 0.4338, 0.3634, 0.7618], ["Si", 0.9844, 0.3969, 0.6639], ["Si", 0.3691, 0.4737, 0.7699], ["Si", 0.5393, 0.0941, 0.6025], ["N", 0.6074, 0.7911, 0.3082], ["Si", 0.4985, 0.2537, 0.4723], ["N", 0.2655, 0.0116, 0.2392], ["Si", 0.3775, 0.7331, 0.7305], ["N", 0.8397, 0.2503, 0.6517], ["Si", 0.7487, 0.0977, 0.2681], ["N", 0.9857, 0.6674, 0.7665], ["Si", 0.2436, 0.1283, 0.3509], ["Si", 0.9352, 0.5525, 0.7154], ["N", 0.8471, 0.578, 0.4467], ["N", 0.2262, 0.8237, 0.4905], ["N", 0.2199, 0.6877, 0.5867], ["N", 0.8488, 0.268, 0.2844], ["N", 0.3429, 0.0457, 0.3427], ["N", 0.842, 0.5061, 0.8879], ["N", 0.5635, 0.0199, 0.3841], ["Si", 0.496, 0.8472, 0.2833], ["N", 0.5083, 0.4181, 0.6685], ["N", 0.161, 0.3187, 0.536], ["Si", 0.8952, 0.4221, 0.853], ["N", 0.7982, 0.9957, 0.2416], ["Si", 0.7418, 0.0927, 0.6694], ["Si", 0.4831, 0.5713, 0.6651], ["N", 0.4204, 0.4919, 0.8335], ["N", 0.1017, 0.1609, 0.2264], ["Si", 0.6885, 0.5404, 0.6603], ["N", 0.0159, 0.7277, 0.5636], ["N", 0.6389, 0.6544, 0.2278], ["N", 0.4809, 0.0487, 0.834], ["N", 0.3385, 0.8133, 0.3059], ["N", 0.6814, 0.1687, 0.5621], ["N", 0.8039, 0.9889, 0.6889], ["N", 0.948, 0.1003, 0.7895], ["Si", 0.1243, 0.692, 0.8068], ["N", 0.1876, 0.1808, 0.4056], ["N", 0.3482, 0.2915, 0.3225], ["N", 0.9239, 0.8851, 0.62], ["Si", 0.912, 0.5707, 0.5942], ["N", 0.5658, 0.0453, 0.6637], ["N", 0.1112, 0.3166, 0.3337], ["N", 0.7245, 0.6326, 0.8162], ["Si", 0.2649, 0.6045, 0.629], ["N", 0.2365, 0.6492, 0.7701], ["N", 0.0861, 0.0181, 0.3174], ["N", 0.9882, 0.4283, 0.7292], ["Si", 0.9829, 0.8296, 0.3209], ["Si", 0.8284, 0.675, 0.7634], ["N", 0.3327, 0.4798, 0.2544], ["N", 0.3706, 0.1589, 0.6822], ["Si", 0.5838, 0.9247, 0.8096], ["N", 0.5674, 0.7871, 0.8386], ["Si", 0.7951, 0.7149, 0.4232], ["N", 0.1476, 0.5696, 0.4916], ["Si", 0.0056, 0.3807, 0.3153], ["Si", 0.1391, 0.1793, 0.7819], ["N", 0.1816, 0.0152, 0.5481], ["N", 0.189, 0.8414, 0.8393], ["Si", 0.8844, 0.287, 0.4159], ["N", 0.6126, 0.6644, 0.409], ["Si", 0.1656, 0.4232, 0.4843], ["Si", 0.5817, 0.6449, 0.8468], ["N", 0.7379, 0.5014, 0.6066], ["N", 0.6075, 0.2723, 0.3306], ["N", 0.5244, 0.2409, 0.5985], ["Si", 0.1557, 0.0638, 0.2556], ["Si", 0.1764, 0.6896, 0.3268], ["Si", 0.667, 0.1346, 0.4999], ["N", 0.7827, 0.2574, 0.8281], ["N", 0.1364, 0.4279, 0.6367], ["N", 0.3283, 0.4662, 0.4557], ["N", 0.3449, 0.239, 0.4942], ["N", 0.8755, 0.4507, 0.5462], ["N", 0.1872, 0.3589, 0.7725], ["N", 0.5776, 0.0321, 0.2828], ["N", 0.852, 0.8201, 0.7307], ["N", 0.6314, 0.3728, 0.5088], ["Si", 0.4194, 0.3277, 0.826], ["Si", 0.113, 0.4665, 0.7749], ["Si", 0.516, 0.9367, 0.437], ["Si", 0.8004, 0.4421, 0.4882], ["N", 0.1053, 0.7866, 0.3057], ["N", 0.6687, 0.9905, 0.4733], ["N", 0.1067, 0.0694, 0.7284], ["N", 0.1703, 0.897, 0.6487], ["N", 0.8509, 0.7766, 0.2782], ["N", 0.3861, 0.5579, 0.3571], ["Si", 0.7058, 0.516, 0.8669], ["N", 0.8553, 0.8777, 0.4461], ["Si", 0.7982, 0.9857, 0.4372], ["Si", 0.4335, 0.613, 0.4205], ["N", 0.0581, 0.5095, 0.8308], ["Si", 0.2932, 0.4164, 0.3142], ["N", 0.9002, 0.4155, 0.3641], ["Si", 0.2265, 0.1907, 0.542], ["Si", 0.8209, 0.1155, 0.826], ["Si", 0.7347, 0.827, 0.2592], ["Si", 0.0627, 0.8872, 0.5944], ["N", 0.9782, 0.5512, 0.6521], ["Si", 0.3303, 0.3136, 0.4394], ["Si", 0.0636, 0.2249, 0.3907], ["Si", 0.4822, 0.0347, 0.7236], ["Si", 0.5213, 0.0922, 0.3382], ["Si", 0.1343, 0.6856, 0.5338], ["N", 0.1325, 0.6643, 0.392], ["H", 0.1534, 0.2219, 0.1964], ["H", 0.996, 0.1255, 0.2284], ["H", 0.1727, 0.5475, 0.2608], ["H", 0.3991, 0.7776, 0.2008], ["H", 0.9312, 0.0723, 0.8957], ["H", 0.5573, 0.5426, 0.9293], ["H", 0.4746, 0.0369, 0.8726], ["H", 0.8358, 0.1414, 0.916]]}, "definitions": "The barrier for holes is the channel's valence edge less the insulator's, and that for electrons is the insulator's conduction edge less the channel's. By our own rule, the glass's valence edge passes over one filled level for every 20 anions, which in oxides usually puts it 0.2 to 0.7 eV under the highest, and with nitrogen can put it further. Its conduction edge passes over up to as many empty levels that are spread over fewer than ten atoms.", "run_times": ["r²SCAN and HSE06 on the channel in our DFT code, 2 runs (3 to 12 atoms): 22 to 28 s each on 16 vCPUs (AMD EPYC, Intel Xeon).", "melt, quench and vibrations of the glass with PET-MAD, 6 runs (133 atoms): 1,193 to 2,616 s each on 4 vCPUs (AMD EPYC, Intel Xeon).", "r²SCAN relaxation of the glass in our DFT code, 4 runs (133 atoms): 79 to 290 s each on 16 vCPUs (AMD EPYC, Intel Xeon).", "levels of the glass in our DFT code, once with HSE06 and twice with dielectric-dependent PBE0, 4 runs (133 atoms): 159 to 554 s each on 16 vCPUs (AMD EPYC).", "r²SCAN relaxation of the glass in our DFT code, with no result, 2 runs: 426 to 489 s each on 16 vCPUs (AMD EPYC, Intel Xeon).", "melt and quench of the film with PET-MAD, 16 runs (160 atoms): 2,621 to 3,256 s each on 4 vCPUs (AMD EPYC).", "relaxation of the sheet on the film with PET-MAD and D3, 16 runs (196 atoms): 550 to 832 s each on 4 vCPUs (AMD EPYC).", "r²SCAN+rVV10 relaxation of the stack in our DFT code, 16 runs (196 atoms): 64 to 168 s each on 16 vCPUs (AMD EPYC, Intel Xeon)."]}